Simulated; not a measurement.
{"subject": "A step of wet etching: the In–N bond of In(OH)₂(H₂O)–NHIn(OH)₂(H₂O), attacked in water by OH⁻, with 3 further water molecules", "context": "The cluster is a free molecule that stands for one site of InN, with no lattice to hold it. A metal starts with at most four neighbours here, fewer than it has in many solids, and so may react far more easily than its film. Its levels include its uptake of water, which is taken to be fast, so they aren't like for like with a nonmetal's. It can take up only the case's own few waters, which it shares with any second metal, so it may still have too few. The etchant is met in TMAH, KOH and ammonia baths. Clusters and etchants are crossed systematically, so this needn't be a workable etch, and one step's rate isn't a film's etch rate.", "cluster_smiles": "[OH][In]([OH])(<-[OH2])[NH:2][In:1]([OH])([OH])<-[OH2]", "etchant_smiles": "[OH-:3]", "numbered_atoms": "1 is the centre, 2 leaves it, and 3 or an atom like it attacks. Protons on N, O, S and halogens are free to move, so the names are of the starting forms.", "total_charge": -1, "method": {"search": "A learned potential (OrbMol-v2), with a correction for the solvent that we fitted to DFT, searched at random for the complexes, intermediates and saddles, with protons passing directly or by way of the other molecules. It kept only paths on which the named etchant breaks the named bond, though a water may bind the centre too, and which leave the cluster's other bonds whole. So an attack by another of the molecules, on another bond or on a capping group may be faster. It also left out structures with a further bridge to a metal, which can be much lower. Most of that search ran on a quicker network that we taught to copy the potential, which then refined the lowest. A second search tried more of the waters on each metal, and other ways of sharing them and their protons, at the minima and saddles of the likelier paths, and a third did so again at those that then seemed to decide the barrier. DFT converged those that seemed clearly lower, and ωB97M-V chose among them. B3LYP-D4 binds each of a metal's ligands about 10 kJ/mol more weakly than ωB97M-V. That, and its liking for H₃O⁺, were then allowed for in choosing those forms, the paths and the side wells. All structures are closed shells, so no path by way of radicals, or of the solid's own electrons and holes, was searched.", "structures_and_vibrations": "B3LYP-D4 in PySCF, in a C-PCM continuum of water with SMD's radii (but at least 2 Å for metals), then converged the lowest candidates, followed each saddle downhill to both its ends by relaxations in short steps, and gave the vibrations, by differences of its forces. Its basis is def2-SVP on H to F, and def2-TZVP on heavier atoms without the main groups' f functions, with diffuse functions on N, chalcogens and halogens. Every structure, vibration and energy here is from DFT or beyond. ", "energies": "Final energies are single points by PySCF, in the def2-TZVPD basis with density fitting, in SMD's continuum of water at 25 °C, with SMD18's radii for Br and I and at least 2 Å for each metal. Elements past Kr have def2's scalar-relativistic core potentials, and there is no other relativity, no spin–orbit coupling and no counterpoise correction. The second continuum is C-PCM, with 1.2 times the van der Waals radii (1.32 Å for H, and at least 2.4 Å for metals) and no surface tensions. The values in a vacuum are on the same structures. There most ions with two or more negative charges don't bind their last electrons, which only the basis holds in. CCSD(T) is a composite estimate of its basis limit in a vacuum, with ωB97M-V's solvation energy added: Hartree–Fock in quadruple zeta, MP2's correlation extrapolated from triple and quadruple zeta (both by PySCF), and Psi4's DLPNO-CCSD(T) less its local MP2 in triple zeta, with its normal cut-offs, but for a tight one on pairs and looser ones on triples. The bases are jun-cc-pV(n+d)Z for H, B to F and Al to Cl, cc-pwCVnZ for the d block, and aug-cc-pwCVnZ less its highest diffuse shell for the heavier p block, with core potentials from Cu on. The d block's outer cores and the heavier p block's d shells are correlated, and other cores are frozen. On 14 small reactions of ours, the local approximation was 0.014 eV (0.6% of their mean size) from canonical CCSD(T) on average, and at most 0.04 eV (3%), and bound every complex a little too weakly.", "charges_and_bond_orders": "Charges, Wiberg's bond orders (both in intrinsic atomic orbitals) and frontier levels are ωB97M-V's in SMD. Atoms are numbered by their lines in that point's own structure, and angles are in degrees.", "free_energies": "A free energy adds to each method's energy the zero-point and thermal terms of a rigid rotor and harmonic oscillator, with Grimme's free-rotor entropy for soft modes, at 1 mol/L. Each state is the lowest arrangement that was found for it, with no symmetry number or entropy of conformers, so values are for one bond. Changes of conformer and of hydrogen bonds, the moves of protons away from an intermediate's centre or within the reactants' and products' complexes, and a metal's uptake of water are all taken to be fast.", "barriers_and_rates": "The barrier is the largest rise in free energy along the path, from the separate reactants, their complex, or any intermediate that is reached before that rise's top. B3LYP-D4, with estimated thermal terms, judges which minima off the path are so reached. But where such a minimum seemed deep enough to raise the barrier, and its way in lay within about 30 kJ/mol of that top, ωB97M-V at 25 °C settles it for all methods. Every method's barrier is along the path that is lowest by ωB97M-V, which needn't be its own lowest. Rates are Eyring's, with no tunnelling or recrossing. The continuum is that of pure water at 25 °C at every temperature, which is a rough stand-in for a hot or concentrated bath, and its own entropy is counted in the energy. Bringing molecules together costs a gas's entropy here, so a barrier from the separate reactants probably grows too fast with temperature, by roughly 15 kJ/mol in 100 K, and these rates give no reliable activation energy."}, "known_errors": "These calculations missed their check against measurements, in every method. On 31 measured rates of molecules in water, ωB97M-V's barriers are 13 kJ/mol (17%) off on average, which is over a hundredfold in rate. It orders 49 of 53 clearly different pairs of molecules' rates rightly, but its differences are about as far off as the measured ones are large. Against 19 etch rates of Si, Ge and their compounds, each taken as one site's barrier, it's 27 kJ/mol (30%) off, and orders only 16 of 21 clear pairs rightly, so it doesn't predict selectivities. Its 22 activation energies are 30 kJ/mol (51%) too low on average. No molecule tested an oxidation, fluoride's attack on Si, or any bond of Si or Ge but Si–O, and nothing tested HfO₂, ZrO₂, a low-k film or any III–V compound but AlN. For metals, ωB97M-V's barriers are 15 kJ/mol (29%) too low on average for eight exchanges on dissolved Al and Ga. Against nine etch rates of metals' oxides they are 44 (54%) too low, and order only 8 of 14 clear pairs rightly. Water's own path also runs in such a bath, so a barrier above water's doesn't mean that this etchant slows the step. In our own tests, three new searches in place of the one, with an earlier and less thorough way of following them up, moved 102 barriers by 4 kJ/mol (6%) on average, 13 of them by over 10, and by at most 26. Converging and vibrating the structures again in a triple-zeta basis on every atom moved 21 smaller cases' barriers by 1.2 kJ/mol (1.4%) on average, and by at most 4. The forces leave out the grid's response. Adding it, on a finer grid, moved 34 structures' free energies by 0.3 kJ/mol on average (0.4% of a typical barrier), and by at most 3.", "separate_reactants": {"about": "The zero of every level is the cluster alone at 1 mol/L, and the etchant together with its waters at 1 mol/L, each in the continuum. The cluster's form has NH₂(In)(In) and OH(In) in place of the named form's NH(In)(In) and OH₂(In), since none was found that is clearly lower by ωB97M-V. Its metal has taken up no more water there, so the other levels include any that it then binds.", "cluster": {"centre": "In6", "centre's_charge": 1.61, "centre's_neighbours": [{"atoms": "In6–N5", "group": "NH₂(In), which leaves", "length_ang": 2.187, "bond_order": 0.46, "charge": -1.01, "hydrogen_bonds_accepted": 0}, {"atoms": "In6–O7", "group": "OH", "length_ang": 2.103, "bond_order": 0.48, "charge": -0.92, "hydrogen_bonds_accepted": 1, "angle_from_the_leaving_atom": 97}, {"atoms": "In6–O8", "group": "OH", "length_ang": 2.077, "bond_order": 0.54, "charge": -0.97, "hydrogen_bonds_accepted": 1, "angle_from_the_leaving_atom": 99}, {"atoms": "In6–O9", "group": "OH", "length_ang": 2.053, "bond_order": 0.62, "charge": -0.98, "hydrogen_bonds_accepted": 0, "angle_from_the_leaving_atom": 119}], "highest_filled_eV": -10.499, "lowest_empty_eV": -0.056}, "etchant_with_its_waters": {"molecules": "OH⁻ + 3 H₂O", "highest_filled_eV": -9.85}}, "mechanism": "hydrolysis, in which the metal's uptake of water isn't counted as a step of its own", "lowest_path_found": [{"point": "the reactants' complex", "molecules": "In₂H₁₂NO₈⁻ + 2 H₂O", "free_energy_at_25_C_kJ_per_mol": {"ωB97M-V": -57.3, "PBE0-D3(BJ)": -43.0, "r²SCAN-D4": -63.5, "LC-ωPBE-D3(BJ)": -45.7, "ωB97M-V in C-PCM": -82.8}, "energy_without_thermal_terms_by_ωB97M-V_kJ_per_mol": -144.1, "centre": "In6", "centre's_charge": 1.53, "centre's_neighbours": [{"atoms": "In6–N5", "group": "NH₂(In), which leaves", "length_ang": 2.184, "bond_order": 0.46, "charge": -1.01, "hydrogen_bonds_accepted": 0}, {"atoms": "In6–O7", "group": "OH₂", "length_ang": 2.368, "bond_order": 0.24, "charge": -0.78, "hydrogen_bonds_accepted": 0, "angle_from_the_leaving_atom": 85}, {"atoms": "In6–O9", "group": "OH", "length_ang": 2.078, "bond_order": 0.57, "charge": -1.0, "hydrogen_bonds_accepted": 0, "angle_from_the_leaving_atom": 124}, {"atoms": "In6–O11", "group": "OH", "length_ang": 2.151, "bond_order": 0.45, "charge": -0.97, "hydrogen_bonds_accepted": 1, "angle_from_the_leaving_atom": 91}, {"atoms": "In6–O12", "group": "OH", "length_ang": 2.115, "bond_order": 0.47, "charge": -0.96, "hydrogen_bonds_accepted": 1, "angle_from_the_leaving_atom": 111}]}, {"point": "saddle 1", "what": "Between the two ends of its descents, In6–N5 breaks and H25 moves from O8 to N5.", "unstable_mode_per_cm": "163i", "that_mode_mostly_changes": ["N5–H25", "N5–In6"], "free_energy_at_25_C_kJ_per_mol": {"ωB97M-V": 3.5, "PBE0-D3(BJ)": 19.1, "r²SCAN-D4": -7.2, "LC-ωPBE-D3(BJ)": 19.5, "ωB97M-V in C-PCM": -25.0}, "energy_without_thermal_terms_by_ωB97M-V_kJ_per_mol": -75.7, "centre": "In6", "centre's_charge": 1.54, "centre's_neighbours": [{"atoms": "In6–N5", "group": "NH₂(In), which leaves", "length_ang": 2.9, "bond_order": 0.12, "charge": -1.03, "hydrogen_bonds_accepted": 1}, {"atoms": "In6–O7", "group": "OH", "length_ang": 2.091, "bond_order": 0.55, "charge": -1.02, "hydrogen_bonds_accepted": 0, "angle_from_the_leaving_atom": 163}, {"atoms": "In6–O8", "group": "OH₂", "length_ang": 2.31, "bond_order": 0.25, "charge": -0.76, "hydrogen_bonds_accepted": 0, "angle_from_the_leaving_atom": 62}, {"atoms": "In6–O9", "group": "OH₂", "length_ang": 2.252, "bond_order": 0.3, "charge": -0.77, "hydrogen_bonds_accepted": 0, "angle_from_the_leaving_atom": 88}, {"atoms": "In6–O10", "group": "OH", "length_ang": 2.121, "bond_order": 0.47, "charge": -0.94, "hydrogen_bonds_accepted": 1, "angle_from_the_leaving_atom": 84}, {"atoms": "In6–O13", "group": "OH", "length_ang": 2.105, "bond_order": 0.53, "charge": -1.03, "hydrogen_bonds_accepted": 0, "angle_from_the_leaving_atom": 84}], "other_changing_bonds": [{"atoms": "N5–H25", "length_ang": 1.813, "bond_order": 0.1}]}, {"point": "the products' complex", "molecules": "InH₁₀NO₅ + InH₆O₅⁻", "free_energy_at_25_C_kJ_per_mol": {"ωB97M-V": -67.5, "PBE0-D3(BJ)": -44.6, "r²SCAN-D4": -77.0, "LC-ωPBE-D3(BJ)": -54.3, "ωB97M-V in C-PCM": -89.9}, "energy_without_thermal_terms_by_ωB97M-V_kJ_per_mol": -134.7, "centre": "In6", "centre's_charge": 1.56, "centre's_neighbours": [{"atoms": "In6–N5", "group": "NH₃(In), which leaves", "length_ang": 6.252, "bond_order": 0, "charge": -0.81, "hydrogen_bonds_accepted": 0}, {"atoms": "In6–O3", "group": "OH", "length_ang": 2.114, "bond_order": 0.46, "charge": -0.94, "hydrogen_bonds_accepted": 1}, {"atoms": "In6–O7", "group": "OH", "length_ang": 2.132, "bond_order": 0.5, "charge": -1.04, "hydrogen_bonds_accepted": 0}, {"atoms": "In6–O8", "group": "OH", "length_ang": 2.092, "bond_order": 0.55, "charge": -1.02, "hydrogen_bonds_accepted": 0}, {"atoms": "In6–O10", "group": "OH", "length_ang": 2.119, "bond_order": 0.45, "charge": -0.95, "hydrogen_bonds_accepted": 1}, {"atoms": "In6–O13", "group": "OH₂", "length_ang": 2.313, "bond_order": 0.26, "charge": -0.78, "hydrogen_bonds_accepted": 0}], "imaginary_modes_counted_as_real_per_cm": ["47i", "38i"]}], "barrier": {"at_25_C_kJ_per_mol": {"ωB97M-V": 60.9, "PBE0-D3(BJ)": 62.0, "r²SCAN-D4": 56.3, "LC-ωPBE-D3(BJ)": 65.2, "ωB97M-V in C-PCM": 57.8}, "range_over_the_methods_kJ_per_mol": 8.9, "that_range_as_percent_of_ωB97M-V's_barrier": 15, "by_ωB97M-V_it_runs": "from the reactants' complex to saddle 1", "its_parts_by_ωB97M-V_kJ_per_mol": {"energy_in_a_vacuum": 91.3, "the_continuum": -22.9, "zero_point_energy": -6.6, "thermal_enthalpy": -0.2, "minus_T_times_entropy": -0.7}, "the_same_rise_by_the_structures'_B3LYP-D4_kJ_per_mol": 63.5}, "rates": [{"celsius": 25, "barrier_by_ωB97M-V_kJ_per_mol": 60.9, "log10_of_the_rate_per_second_with_1_mol_per_L_of_etchant": {"ωB97M-V": 2.1, "PBE0-D3(BJ)": 1.9, "r²SCAN-D4": 2.9, "LC-ωPBE-D3(BJ)": 1.4, "ωB97M-V in C-PCM": 2.7}}, {"celsius": 80, "barrier_by_ωB97M-V_kJ_per_mol": 60.8, "log10_of_the_rate_per_second_with_1_mol_per_L_of_etchant": {"ωB97M-V": 3.9, "PBE0-D3(BJ)": 3.7, "r²SCAN-D4": 4.5, "LC-ωPBE-D3(BJ)": 3.2, "ωB97M-V in C-PCM": 4.3}}], "net_reaction": {"about": "That bond's reaction with the neutral reagent, between separate molecules in the continuum with no explicit water, each at 1 mol/L but for water, which is pure. The form of [OH][In]([OH])(<-[OH2])[NH][In]([OH])([OH])<-[OH2] that is used has NH₂(In)(In) and OH(In) in place of the named form's NH(In)(In) and OH₂(In), since none was found that is clearly lower by ωB97M-V. The form of [NH2][In]([OH])([OH])<-[OH2] that is used has NH₃(In) and OH(In) in place of the named form's NH₂(In) and OH₂(In), since none was found that is clearly lower by ωB97M-V. Against eight measured equilibria, ωB97M-V's net reactions are 28 kJ/mol (109%) too favourable for the four in which HF replaces a borate's OH, and 6 (47%) off on average for the rest.", "smiles": "O + [OH][In]([OH])(<-[OH2])[NH][In]([OH])([OH])<-[OH2] >> [NH2][In]([OH])([OH])<-[OH2] + [OH][In]([OH])([OH])<-[OH2]", "free_energy_at_25_C_kJ_per_mol": {"ωB97M-V": -6.6, "PBE0-D3(BJ)": -0.3, "r²SCAN-D4": -3.0, "LC-ωPBE-D3(BJ)": -5.6, "CCSD(T)": -7.6, "ωB97M-V in C-PCM": -0.1}, "energy_without_thermal_terms_by_ωB97M-V_kJ_per_mol": 31.3}, "starts_in_the_search": 11157, "series": ["M(OH)₂(H₂O)–NHM(OH)₂(H₂O), in which what changes is the element M", "In(OH)₂(H₂O)–NHIn(OH)₂(H₂O) with each etchant"], "structures_ang": {"the separate cluster": ["O -2.229 1.832 -2.469", "In -0.984 1.252 -0.965", "O -0.206 2.539 0.424", "O -2.220 -0.074 0.320", "N 0.563 -0.207 -1.372", "In 1.303 -1.024 0.517", "O -0.541 -1.756 1.215", "O 1.794 0.762 1.458", "O 2.682 -2.544 0.463", "H -2.648 2.674 -2.230", "H 0.494 2.023 0.883", "H -1.608 -0.803 0.740", "H -2.925 -0.537 -0.162", "H 0.206 -0.956 -1.974", "H -0.545 -1.877 2.176", "H 1.962 0.624 2.402", "H 3.574 -2.164 0.467", "H 1.327 0.236 -1.892"], "the reactants' complex": ["O -1.368 0.841 -3.294", "In -0.045 0.383 -1.758", "O 1.517 1.820 -2.111", "O 1.294 -1.251 -1.837", "N -0.286 1.092 0.297", "In 0.017 -0.501 1.761", "O 2.094 -0.844 0.678", "O -3.534 -0.096 0.447", "O 1.185 -0.309 3.469", "O 3.030 1.639 0.047", "O -1.956 -0.197 2.563", "O -0.498 -2.379 0.935", "O -1.660 -1.249 -1.180", "H -1.016 1.600 -3.782", "H 1.999 1.607 -2.924", "H 0.802 -2.082 -1.913", "H 1.858 -1.119 -0.260", "H -1.221 1.482 0.435", "H 2.528 0.039 0.548", "H -2.964 -0.122 1.281", "H -1.229 -1.794 -0.452", "H 0.606 -0.094 4.216", "H 3.964 1.693 -0.204", "H -2.205 -0.928 3.148", "H 0.302 -2.863 0.680", "H 2.511 1.728 -0.816", "H -3.687 0.844 0.275", "H 0.371 1.860 0.457", "H -2.407 -0.799 -0.707"], "saddle 1": ["O 3.394 1.885 0.980", "In 1.531 1.111 0.439", "O 0.724 2.648 -0.847", "O 0.059 1.474 1.928", "N 1.250 -0.447 -0.987", "In -1.220 -1.718 -0.156", "O -3.185 -2.430 -0.114", "O -1.235 -0.546 -2.146", "O -1.851 0.246 0.748", "O -0.170 -2.023 1.662", "O -1.739 1.990 -1.353", "O 2.030 -0.685 1.997", "O -0.460 -3.361 -1.230", "H 3.553 2.695 0.473", "H 0.767 3.511 -0.409", "H -2.022 0.912 0.040", "H 0.326 1.054 2.759", "H 1.673 -0.141 -1.871", "H -3.745 -1.803 0.367", "H 1.783 -1.278 -0.720", "H -1.114 0.693 1.309", "H 0.505 -3.297 -1.272", "H 0.018 -2.971 1.738", "H -1.559 0.381 -2.011", "H -0.251 -0.462 -2.004", "H 1.201 -1.268 1.887", "H 2.773 -1.223 1.684", "H -0.791 2.325 -1.174", "H -2.246 2.729 -1.718"], "the products' complex": ["O 0.399 -1.907 0.041", "In 0.951 -0.680 1.709", "O -2.235 1.347 -0.126", "O -1.283 -0.107 1.749", "N 3.195 -1.155 1.349", "In -1.607 0.891 -2.092", "O -1.457 2.884 -2.832", "O -2.976 0.113 -3.470", "O 1.314 1.028 0.183", "O 0.485 0.579 -2.213", "O 1.376 0.866 3.095", "O 0.653 -2.170 3.198", "O -1.681 -1.269 -1.268", "H 1.119 -1.926 -0.606", "H -2.103 2.292 0.040", "H 0.379 -2.993 2.769", "H -1.641 0.503 1.000", "H 3.370 -2.160 1.270", "H -2.345 3.226 -3.016", "H -1.493 0.346 2.580", "H -1.757 -1.912 -1.988", "H 0.877 1.849 0.457", "H 3.773 -0.808 2.119", "H 1.269 0.512 3.990", "H 3.545 -0.719 0.492", "H 0.871 1.259 -2.785", "H 0.995 0.849 -0.775", "H -0.828 -1.532 -0.738", "H -3.164 0.795 -4.132"]}, "run_times": ["search by a learned potential (OrbMol-v2) plus a model of solvation (29 atoms): 891 s on 32 vCPUs (AMD EPYC).", "convergence of saddles, with the descents to their ends, by B3LYP-D4 in C-PCM water, in PySCF, 2 runs (29 atoms): 719 to 1,071 s each on 16 vCPUs (AMD EPYC).", "relaxation of the lowest candidates by B3LYP-D4 in C-PCM water, in PySCF, 5 runs (29 atoms): 210 to 671 s each on 16 vCPUs (AMD EPYC, Intel Xeon).", "search by a learned potential (OrbMol-v2) plus a model of solvation, 10 runs (11 to 29 atoms): 42 to 907 s each on 16 vCPUs (AMD EPYC, Intel Xeon).", "vibrations by B3LYP-D4 in C-PCM water, in PySCF, 4 runs (29 atoms): 671 to 1,176 s each on 32 vCPUs (AMD EPYC, Intel Xeon).", "def2-TZVPD single points in PySCF, in four functionals in SMD water, and in ωB97M-V also in C-PCM and a vacuum, 7 runs (29 atoms): 687 to 1,049 s each on 8 vCPUs (AMD EPYC, Intel Xeon).", "relaxation of the lowest candidates by B3LYP-D4 in C-PCM water, in PySCF (18 atoms): 247 s on 8 vCPUs (AMD EPYC).", "vibrations by B3LYP-D4 in C-PCM water, in PySCF (18 atoms): 403 s on 16 vCPUs (AMD EPYC).", "relaxation of the lowest candidates by B3LYP-D4 in C-PCM water, in PySCF, 4 runs (3 to 11 atoms): 17 to 154 s each on 4 vCPUs (AMD EPYC, Intel Xeon).", "vibrations by B3LYP-D4 in C-PCM water, in PySCF, 4 runs (3 to 11 atoms): 7 to 196 s each on 4 vCPUs (AMD EPYC).", "search by a learned potential (OrbMol-v2) plus a model of solvation, 2 runs (3 to 10 atoms): 10 to 211 s each on 4 vCPUs (AMD EPYC).", "def2-TZVPD single points in PySCF, in four functionals in SMD water, and in ωB97M-V also in C-PCM and a vacuum, 5 runs (3 to 18 atoms): 18 to 525 s each on 4 vCPUs (AMD EPYC, Intel Xeon)."]}